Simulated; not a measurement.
{"formula": "Tm3InN", "space_group": "Pm-3m", "property": "Bader charges", "method": {"name": "r²SCAN, with Bader's analysis of the density", "program": "our DFT code", "known_error": "In our tests on ten compounds of lanthanides with 4f in the core, our DFT code's charge on the lanthanide was 0.03 to 0.08 e higher than VASP's, and no other element's differed by more."}, "notes": ["A Bader charge is not an oxidation state: in a salt it's usually smaller, and in an alloy it also counts how the atoms share the space.", "Our own script averages the atoms' charges, and gives any maximum of the density on a bond between two like atoms of a non-metal or metalloid to those atoms.", "Electrons between the atoms, as in an electride, count as an atom's unless the density has a maximum there.", "The remaining notes are on the crystal's structure and ground state.", "Tm is calculated as trivalent, with its 4f electrons held in the core, so their moment and levels are left out. Its PAW file is pslibrary's, regenerated with an added f projector that was set by agreement with VASP."], "structure": {"cell": {"a": 4.701}, "sites": [["Tm", "3c", 0, 0.5, 0.5], ["In", "1a", 0, 0, 0], ["N", "1b", 0.5, 0.5, 0.5]], "relaxed_in": "r²SCAN", "starting_structure": "a measured one from the Crystallography Open Database"}, "values": {"mean_charges_e": {"Tm": 1.41, "In": -2.19, "N": -2.04}, "mean_basin_volumes_Å3": {"Tm": 17.0, "In": 38.5, "N": 14.3}}, "ground_state": {"method": "r²SCAN", "program": "our DFT code", "energy_above_hull_meV_per_atom": 0, "magnetic_order_without_4f_moments": "none"}, "run_times": {"this_property": ["Our DFT code, r²SCAN single point with Bader charges (5 atoms, 864 k-points): 9 s on 4 vCPUs (AMD EPYC)."]}}